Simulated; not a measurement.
{"formula": "BiInGa2S6", "space_group": "C2/c", "property": "phonon spectrum", "method": {"name": "harmonic phonons by finite displacements in r²SCAN", "program": "The DFT code for the forces and phonopy 4.13 for the interpolation, with our own scripts for the force constants and sums", "known_error": "In our tests of r²SCAN on insulators without moments, the highest optical frequency at Γ, without any longitudinal shift, was typically 1.3% from the measured one (91 crystals) and the entropy at 298 K 1.2% (62), with nine in ten within about 6 and 4%, but one soft polar mode was 30% too low."}, "notes": ["The force constants are from frozen waves at 6 distinct wavevectors, on a superlattice that is at least 13 Å across.", "The LO–TO splitting is from Born charges and ε∞ found by perturbation theory with r²SCAN.", "The optical frequencies at Γ are without the shift of the longitudinal modes.", "The sums over the modes are given whether or not the crystal survives to each temperature, and leave out anharmonicity and thermal expansion.", "An instability between the calculated wavevectors could be missed, as could a weak one to a uniform strain.", "The Debye temperature is that of a Debye spectrum with the same mean frequency, and can lie far from the usual one, which rests on the sound waves.", "The dispersion's lines are in the reciprocal axes of the conventional cell, and run from Γ up to the wave that doubles the primitive cell. A point with * is interpolated, which is least sure for the lowest branches, and can make a real mode imaginary. At ζ = 0 the longitudinal modes have their shift for that direction.", "Wavevectors q are in the reciprocal axes of the conventional cell.", "The vibrations are calculated without spin–orbit coupling, which can shift them with such heavy atoms."], "caution": "The crystal's structure or ground state is in some doubt; see the notes after the results.", "values": {"has_imaginary_modes": false, "highest_frequency_cm-1": 397, "optical_frequencies_at_gamma_cm-1": [42, 48, 53, 60, 62, 63, 64, 65, 73, 74, 77, 89, 93, 95, 99, 104, 114, 118, 126, 142, 145, 147, 150, 153, 163, 173, 184, 188, 193, 198, 202, 204, 210, 214, 224, 224, 225, 256, 256, 263, 266, 289, 296, 312, 318, 326, 334, 337, 351, 353, 353, 353, 355, 362, 364, 367, 382], "highest_longitudinal_frequency_at_gamma_cm-1": 397, "frequencies_at_zone_boundary_cm-1": {"q = (1, 0, 0)": [32, 39, 40, 42, 53, 55, 57, 58, 64, 68, 71, 75, 88, 89, 97, 98, 101, 103, 106, 109, 126, 134, 135, 139, 140, 141, 150, 175, 175, 179, 182, 187, 196, 197, 198, 210, 223, 225, 227, 228, 256, 262, 267, 267, 296, 296, 321, 329, 329, 335, 350, 352, 354, 356, 358, 358, 361, 368, 369, 384], "q = (1/2, 1/2, 0)": [33, 35, 41, 43, 46, 47, 59, 67, 69, 70, 70, 76, 77, 83, 83, 89, 95, 99, 102, 116, 128, 132, 135, 135, 142, 147, 159, 168, 173, 182, 186, 188, 193, 207, 210, 214, 220, 223, 224, 226, 255, 259, 264, 266, 295, 310, 314, 324, 332, 334, 339, 352, 352, 353, 356, 359, 360, 370, 372, 391], "q = (1/2, 1/2, 1/2)": [40, 41, 45, 46, 48, 54, 55, 58, 67, 71, 76, 78, 80, 80, 85, 87, 98, 104, 108, 110, 129, 133, 137, 142, 145, 151, 160, 170, 174, 174, 180, 182, 187, 193, 206, 210, 216, 222, 227, 233, 246, 253, 271, 277, 308, 310, 323, 325, 330, 331, 336, 340, 354, 356, 359, 361, 365, 367, 368, 374], "q = (0, 0, 1/2)": [41, 41, 46, 46, 48, 48, 55, 55, 66, 66, 77, 77, 78, 78, 79, 79, 98, 98, 114, 114, 131, 131, 142, 142, 153, 153, 161, 161, 171, 171, 181, 181, 194, 194, 204, 204, 225, 225, 227, 227, 253, 253, 275, 275, 312, 312, 314, 314, 331, 331, 338, 338, 356, 356, 358, 358, 366, 366, 373, 373], "q = (1, 0, 1/2)": [45, 45, 48, 48, 49, 49, 64, 64, 65, 65, 75, 75, 86, 86, 91, 91, 101, 101, 115, 115, 126, 126, 138, 138, 152, 152, 164, 164, 175, 175, 178, 178, 196, 196, 201, 201, 220, 220, 228, 228, 246, 246, 273, 273, 320, 320, 322, 322, 332, 332, 338, 338, 356, 356, 358, 358, 364, 364, 371, 371]}, "dispersion_cm-1": {"(ζ, 0, 0)": {"ζ = 0": [0, 0, 0, 42, 48, 53, 60, 62, 63, 65, 69, 73, 74, 80, 89, 93, 95, 102, 104, 118, 118, 126, 143, 145, 147, 151, 153, 163, 173, 184, 188, 193, 202, 204, 207, 210, 214, 224, 224, 225, 255, 256, 264, 266, 296, 311, 315, 326, 334, 337, 351, 352, 353, 353, 353, 360, 362, 364, 372, 382], "ζ = 1/2*": [27, 30, 38, 41, 55, 56, 57, 62, 63, 66, 70, 72, 76, 85, 89, 92, 101, 103, 104, 117, 124, 132, 133, 137, 141, 152, 155, 169, 174, 179, 187, 190, 194, 204, 206, 211, 220, 222, 225, 225, 256, 260, 264, 266, 296, 304, 319, 327, 332, 335, 351, 352, 353, 355, 355, 358, 361, 368, 370, 384], "ζ = 1": [32, 39, 40, 42, 53, 55, 57, 58, 64, 68, 71, 75, 88, 89, 97, 98, 101, 103, 106, 109, 126, 134, 135, 139, 140, 141, 150, 175, 175, 179, 182, 187, 196, 197, 198, 210, 223, 225, 227, 228, 256, 262, 267, 267, 296, 296, 321, 329, 329, 335, 350, 352, 354, 356, 358, 358, 361, 368, 369, 384]}, "(0, ζ, 0)": {"ζ = 0": [0, 0, 0, 42, 48, 53, 62, 63, 64, 65, 67, 73, 74, 77, 89, 93, 95, 99, 108, 114, 118, 126, 142, 145, 149, 151, 153, 173, 175, 184, 193, 194, 198, 202, 210, 214, 224, 224, 225, 227, 256, 263, 266, 270, 289, 296, 311, 318, 326, 334, 339, 351, 353, 353, 354, 355, 362, 367, 382, 397], "ζ = 1/2*": [28, 36, 39, 47, 50, 53, 57, 58, 60, 66, 68, 75, 81, 81, 88, 92, 94, 102, 107, 116, 124, 126, 137, 138, 143, 150, 155, 167, 174, 185, 189, 194, 196, 199, 205, 217, 219, 223, 227, 227, 254, 265, 266, 269, 291, 297, 316, 322, 328, 336, 344, 351, 353, 353, 356, 359, 360, 368, 375, 392], "ζ = 1": [32, 39, 40, 42, 53, 55, 57, 58, 64, 68, 71, 75, 88, 89, 97, 98, 101, 103, 106, 109, 126, 134, 135, 139, 140, 141, 150, 175, 175, 179, 182, 187, 196, 197, 198, 210, 223, 225, 227, 228, 256, 262, 267, 267, 296, 296, 321, 329, 329, 335, 350, 352, 354, 356, 358, 358, 361, 368, 369, 384]}, "(0, 0, ζ)": {"ζ = 0": [0, 0, 0, 42, 48, 53, 60, 62, 63, 65, 69, 73, 74, 77, 89, 93, 95, 101, 104, 114, 118, 126, 145, 147, 147, 151, 153, 163, 173, 188, 191, 193, 202, 204, 207, 210, 223, 224, 224, 225, 255, 256, 266, 274, 290, 296, 311, 326, 334, 337, 337, 351, 353, 353, 353, 362, 364, 365, 376, 382], "ζ = 1/4*": [29, 30, 40, 46, 51, 52, 56, 58, 63, 67, 72, 73, 77, 80, 83, 87, 91, 97, 106, 119, 123, 124, 142, 143, 152, 153, 156, 164, 173, 178, 184, 192, 194, 196, 211, 213, 219, 223, 226, 227, 253, 254, 270, 276, 295, 304, 313, 326, 331, 335, 338, 344, 354, 354, 356, 362, 366, 366, 369, 381], "ζ = 1/2": [41, 41, 46, 46, 48, 48, 55, 55, 66, 66, 77, 77, 78, 78, 79, 79, 98, 98, 114, 114, 131, 131, 142, 142, 153, 153, 161, 161, 171, 171, 181, 181, 194, 194, 204, 204, 225, 225, 227, 227, 253, 253, 275, 275, 312, 312, 314, 314, 331, 331, 338, 338, 356, 356, 358, 358, 366, 366, 373, 373]}}, "density_of_states": {"bin_width_cm-1": 20, "percent_of_modes": [0, 3, 9, 9, 7, 5, 6, 6, 5, 7, 5, 5, 3, 4, 1, 4, 7, 8, 7, 1]}, "mean_frequency_cm-1": 193, "mean_frequency_by_element_cm-1": {"Bi": 77, "In": 105, "Ga": 175, "S": 232}, "debye_temperature_of_the_mean_frequency_K": 369, "widest_gap_cm-1": 9, "branch_groups": [{"branches": 40, "range_cm-1": [0, 234], "kinetic_energy_percent": {"S": 48, "Ga": 23, "Bi": 15, "In": 14}}, {"branches": 4, "range_cm-1": [243, 280], "kinetic_energy_percent": {"S": 86}}, {"branches": 16, "range_cm-1": [289, 397], "kinetic_energy_percent": {"S": 84, "Ga": 15}}], "zero_point_energy_meV_per_atom": 35.8, "vibrational_free_energy_meV_per_atom": {"50 K": 35, "100 K": 31, "200 K": 11, "298 K": -18, "600 K": -150, "1000 K": -385}, "vibrational_entropy_J_per_K_mol_atoms": {"50 K": 4.7, "100 K": 12.1, "200 K": 24.4, "298 K": 33.1, "600 K": 49.7, "1000 K": 62.3}, "isochoric_heat_capacity_J_per_K_mol_atoms": {"50 K": 7.5, "100 K": 14.3, "200 K": 20.7, "298 K": 22.8, "600 K": 24.4, "1000 K": 24.7}, "isochoric_specific_heat_at_298_K_J_per_g_K": 0.348, "mean_on_site_force_constant_N_per_m": {"Bi": 109, "In": 107, "Ga": 166, "S": 122}, "rms_displacement_along_one_axis_at_298_K_Å": {"Bi": 0.114, "In": 0.119, "Ga": 0.1, "S": 0.118}, "rms_displacement_along_one_axis_at_0_K_Å": {"Bi": 0.038, "In": 0.044, "Ga": 0.044, "S": 0.056}, "rms_displacement_by_axis_at_298_K_Å": {"Bi": {"a": 0.131, "b": 0.106, "c": 0.102}, "In": {"a": 0.129, "b": 0.124, "c": 0.103}, "Ga": {"a": 0.098, "b": 0.106, "c": 0.097}, "S": {"a": 0.127, "b": 0.116, "c": 0.105}}}, "structure": {"cell": {"a": 12.255, "b": 11.786, "c": 6.571, "beta": 101.11}, "sites": [["Bi", "4e", 0, 0.1015, 0.25], ["In", "4e", 0, 0.7144, 0.25], ["Ga", "8f", 0.188, 0.4134, 0.2956], ["S", "8f", 0.1214, 0.101, 0.6548], ["S", "8f", 0.1275, 0.2582, 0.1032], ["S", "8f", 0.1397, 0.4225, 0.6164]], "relaxed_in": "r²SCAN", "starting_structure": "a calculated one from the Alexandria database"}, "ground_state": {"method": "r²SCAN", "program": "dft", "energy_above_hull_meV_per_atom": 46, "magnetic_order": "none"}, "notes_on_the_results": {"notes": ["The zone's boundary is listed only where a wave doubles the cell. The softest mode there has 50% of its kinetic energy on Bi, 26% on In and 15% on S, and moves the atoms mostly along a.", "The remaining notes are on the crystal's structure and ground state.", "Spin–orbit coupling narrows the gap in r²SCAN little, if at all. In our tests on such compounds of Pb, Bi or Po, that gap was typically 20 to 30% narrower than HSE06's, which may itself be too wide."]}, "run_times": {"this_property": ["r²SCAN single point, 139 runs: from 16 s (20 atoms, 64 k-points) to 2.5 min (40 atoms, 32 k-points) on 16 vCPUs, summing to 2.7 h.", "r²SCAN DFPT permittivity and Born charges with their ground state (20 atoms, 36 k-points, further k-points of its own for the field's response): 2.0 min on 16 vCPUs (Intel Xeon).", "phonopy, phonon spectrum and thermal properties from given force constants (20 atoms): 4 s on 4 vCPUs (AMD EPYC).", "phonopy, phonon density of states from given force constants (20 atoms): 3 s on 4 vCPUs (AMD EPYC).", "phonopy, phonon dispersion from given force constants (20 atoms): 2 s on 4 vCPUs (AMD EPYC).", "Together these used 43 vCPU-hours."]}}